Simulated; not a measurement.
{"formula": "CoW3(PO4)6", "space_group": "R3", "property": "a calculation that gave no result", "of": {"calculation": "the dielectric response"}, "method": {"name": "the dielectric response, for the crystal as relaxed in r²SCAN+U (U = 2.3 eV on Co and 3 eV on W)", "program": "dft"}, "notes": ["Perturbation theory here doesn't take r²SCAN+U with spin. So this calculation moves atoms for the vibrations and the Born charges, and takes the electronic permittivity from HSE06, or failing that from PBEsol. It also repeats the whole in PBEsol, for comparison.", "The remaining notes are on the crystal's structure and ground state.", "The gap in r²SCAN+U may be too narrow, but a U on Mo or W can also open a gap in a crystal that is really a metal.", "The magnetic orders were compared without spin–orbit coupling, which is strong on W, and can change which is lowest.", "r²SCAN+U can choose the wrong magnetic order, or give one to a crystal that really has none."], "caution": "The crystal's structure or ground state is in some doubt; see the notes after the results.", "structure": {"cell": {"a": 8.602, "c": 21.789}, "sites": [["Co", "3a", 0, 0, -0.0013], ["W", "3a", 0, 0, 0.2176], ["W", "3a", 0, 0, 0.5011], ["W", "3a", 0, 0, 0.7162], ["P", "9b", 0.0051, 0.2841, 0.1071], ["P", "9b", -0.0012, 0.7149, 0.6104], ["O", "9b", -0.0176, 0.8142, 0.5526], ["O", "9b", 0.0504, 0.2098, 0.766], ["O", "9b", 0.0095, 0.8224, 0.2699], ["O", "9b", 0.069, 0.2233, 0.0545], ["O", "9b", 0.1483, 0.4696, 0.8348], ["O", "9b", 0.1464, 0.488, 0.12], ["O", "9b", 0.1769, 0.7199, 0.3331], ["O", "9b", 0.1805, 0.739, 0.6134]], "relaxed_in": "r²SCAN+U (U = 2.3 eV on Co and 3 eV on W)", "starting_structure": "a calculated one from the Materials Project"}, "ground_state": {"method": "r²SCAN+U", "program": "dft", "energy_above_hull_meV_per_atom": 17, "magnetic_order": "ferrimagnetic", "kind_of_order_is_decided_in_this_method": false}, "notes_on_the_results": {"notes": ["It was stopped before it finished.", "The remaining notes are on the crystal's structure and ground state.", "The magnetic order is undecided, since the lowest states are too close to rank with confidence.", "The gap depends on the order: in r²SCAN+U and on the same k-points, another state, with opposed spins and no net moment, has a gap that is 0.13 eV wider."]}, "run_times": {"this_calculation": ["r²SCAN+U finite-difference Γ-point phonons with their ground state, unfinished (34 atoms, 4×4×4 k-mesh, spin-polarised): 5.0 h on 16 vCPUs (Intel Xeon)."]}}